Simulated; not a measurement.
{"formula": "Sr3Pd2Ag3", "space_group": "Cmcm", "property": "electric field gradients and quadrupole couplings", "method": {"name": "r²SCAN", "program": "our DFT code", "known_error": "In our tests on 74 crystals, 83 quadrupole couplings of various elements lay typically 10% from the measured ones, and within 25% four times in five, though small ones can be far off."}, "notes": ["The gradients are for atoms at rest. Vzz is the tensor's principal value of largest size. A coupling is the size of eQVzz/h, for the isotope's tabulated quadrupole moment Q (Stone, IAEA, INDC(NDS)-0833, 2021). A site's number counts its element's sites in the structure's order.", "The gradient at Pd is what is left of large parts that cancel. In our repeats of gradients over 0.3 × 10²¹ V/m² that passed our other checks, our DFT code's and VASP's sizes differed by over a quarter at 3 of 36 sites of Pd and 12 of 55 of Pt."], "caution": "Some of these results are doubtful; see the notes after them.", "structure": {"cell": {"a": 4.607, "b": 11.13, "c": 16.101}, "sites": [["Sr", "4c", 0, 0.122, 0.25], ["Sr", "8f", 0, 0.3995, 0.0982], ["Pd", "8f", 0, 0.3024, 0.6078], ["Ag", "4c", 0, 0.8297, 0.25], ["Ag", "8f", 0, 0.1122, 0.0406]], "relaxed_in": "r²SCAN", "starting_structure": "a calculated one from the Alexandria database"}, "values": {"sites": {"Sr1": {"Vzz_1e21_V_per_m2": 3.27, "asymmetry": 0.53, "isotope": "87Sr", "quadrupole_coupling_size_MHz": 24.1, "highest_NQR_line_MHz": 3.93}, "Sr2": {"Vzz_1e21_V_per_m2": 2.82, "asymmetry": 0.38, "isotope": "87Sr", "quadrupole_coupling_size_MHz": 20.8, "highest_NQR_line_MHz": 3.42}, "Pd": {"Vzz_1e21_V_per_m2": 4.0, "asymmetry": 0.48, "Vzz_axis": "at 85° to its shortest bond (to Ag)", "isotope": "105Pd", "quadrupole_coupling_size_MHz": 63.9, "highest_NQR_line_MHz": 18.4}, "Ag1": {"Vzz_1e21_V_per_m2": -8.9, "asymmetry": 0.68}, "Ag2": {"Vzz_1e21_V_per_m2": 5.97, "asymmetry": 0.22}}}, "ground_state": {"method": "r²SCAN", "program": "our DFT code", "energy_above_hull_meV_per_atom": 48, "magnetic_order": "none"}, "notes_on_the_results": {"notes": ["By Löwdin's projections, Pd's d orbitals hold 9.53 electrons, and dxy + dx²−y² − (dxz + dyz)/2 − dz² is −0.02, with z along the axis of Vzz. These counts move charge from anions to cations, so they compare only between sites with like neighbours, and to about 0.03 electron. A positive imbalance makes Vzz more positive, but uneven p orbitals, which aren't counted, often outweigh it.", "At Sr1, Sr2, Ag1 and Ag2, a coarser mesh of k-points may change the gradient by up to a quarter, or by 0.04 × 10²¹ V/m² where it is small."]}, "run_times": {"this_property": ["Our DFT code, r²SCAN single point with electric field gradients, 2 runs (16 atoms): 28 s (288 k-points) and 30 s (480 k-points) on 16 vCPUs (Intel Xeon).", "Our DFT code, r²SCAN single point (16 atoms, 288 k-points): 44 s on 16 vCPUs (Intel Xeon).", "Together these used 27 vCPU-minutes."]}}